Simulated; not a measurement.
{"subject": "In₂O₃ with Br on 4.17% of the O sites (1.9×10²¹ cm⁻³)", "series": ["Dopants on 4.17% of the O sites of In₂O₃ (1.9×10²¹ cm⁻³)", "Br on O in In₂O₃"], "host": {"name": "In₂O₃", "space_group": "Ia-3", "conventional_vectors_ang": {"a": [0.0, 0.0, -10.157], "b": [0.0, 10.157, 0.0], "c": [10.157, 0.0, 0.0]}, "about": "Its lattice was relaxed beforehand in our DFT code, with r²SCAN.", "conduction_edge_at": "Γ", "valence_edge_at": "0.19 of the way from Γ to H"}, "cell": {"about": "One neutral dopant in a periodic cell with the undoped lattice, so the dopants form an ordered array, all of them substitutional, with no pairs, clusters or compensating defects. It doesn't show whether so much can be dissolved, or how much of it would be active in a real sample. In particular, one neutral dopant can't form a negative DX centre by taking another's electron.", "formula": "In16O23Br", "nearest_dopants_apart_ang": 8.8, "vectors_ang": [[-5.078, 5.078, 5.078], [5.078, -5.078, 5.078], [5.078, 5.078, -5.078]]}, "structure": {"method": "r²SCAN in VASP 6.6.1 (our patched build), on a k-mesh of 3×3×3, through Γ, with our own optimiser. PBEsol first relaxed 6 starts with no symmetry in a cell of 80 atoms: the dopant on its site, with its neighbours moved out or in, with a bond broken in either of two ways, and shaken. r²SCAN then relaxed the lowest few there, each with the symmetry that it nearly had, and the best once more with no symmetry and a bond stretched. The lowest, and up to three others that might be lower at this concentration, were then relaxed in this cell. A form with less symmetry is taken only if it's lower by about 0.03 eV. In r²SCAN, a dopant whose valence differs from the replaced atom's began with a moment, and unless one is given lost it, or was lower without it. A hybrid's own relaxation, which wasn't run, might trap a carrier that this leaves free.", "site": "O site, beside 4 In", "point_group": "1", "keeps_the_site's_symmetry": true, "dopant's_move_ang": 0.35, "bonds_ang": ["In 2.462", "In 2.570", "In 2.579", "In 2.720"], "the_replaced_atom's_bonds_ang": ["In 2.135", "In 2.183", "In 2.205", "In 2.228"], "atoms_near_the_dopant_ang": ["Br 0.000 0.000 0.000", "In -0.958 1.014 2.029", "In -0.801 -1.953 -1.467", "In 2.015 0.644 -1.475", "O -1.812 2.014 0.231", "In 1.504 -1.776 1.408", "O 0.583 -0.721 -2.672", "O 0.626 -0.362 2.891", "O 2.904 -0.695 0.199", "O 0.619 -3.006 -0.222", "O 0.677 2.077 -2.231", "O -2.214 -0.432 -2.209", "O -2.153 -0.703 2.498", "O -2.124 -2.658 0.164", "O 0.516 2.462 2.525", "O 2.900 2.080 -0.268", "In -0.782 0.809 -3.410", "In -0.781 3.373 -1.186", "In -3.296 1.136 -1.171", "O 0.217 -3.139 2.546", "O -2.077 2.352 -2.574", "In 2.037 3.367 1.306"]}, "lattice_strain": {"method": "r²SCAN in VASP 6.6.1 (our patched build): the doped cell's stress, less the undoped cell's and corrected for the plane waves' cutoff and the forces left on its atoms, over the host's stiffness. This is the strain that would free the cell, to first order, averaged over the dopant's orientations. It includes the free carriers' own effect. The bands below are at the undoped lattice, and the gap's further change is the undoped host's under this strain, in r²SCAN.", "known_error": "Against measured lattices, for 17 dopants in Si, Ge, diamond, GaAs, GaSb and two oxides, the median error in the strain over the dopants' density was 0.25 Å³, or 9%, with every sign right, which passed our check. In those oxides, Nb's in SrTiO₃ was 1% too large, and Sn's in In₂O₃ 37% too small. It has no layered host.", "mean_linear_strain_percent": 1.377, "linear_strain_over_the_dopants'_density_ang3": 7.21, "gap's_further_change_eV": -0.234}, "bands": {"method": "Each method is a self-consistent run in VASP 6.6.1 (our patched build) on the structure above, with a Gaussian smearing of 0.08 eV and no spin–orbit coupling. Our own script unfolds its orbitals by projecting them on the host's Bloch states. A doped cell's band edge is where most of the weight of the host's edge state has gone, so the dopant's own states may lie in the gap beyond it. Where the dopant splits degenerate states, an edge or valley is the mean of those that fold onto one k-point of the cell. Changes are from the same cell with no dopant, and an edge's own shift is against the mean potential at the cores of the host's atoms beyond the dopant's neighbours. A share on an atom is that of the weight within all the atoms' spheres. Carriers count as free where over half of their orbital (or 35%, if that gives a whole number of them) lies on the host's few states nearest the edge, or nearly all on its nearest dozen, and the edge itself holds some. Two filled orbitals that share one such state evenly count as one. The plane waves reach 430 eV, with the PAW files Br_GW, In_d_GW and O_GW. The undoped host's Fermi surface for that many carriers comes from fine k-meshes of its primitive cell, in the same method, at 0 K, and gives the rigid bands' values. The unfolded band's shift and slope at one pair of k-points then give the values with the dopant, and those with the same carriers in a uniform background in its place. Those points lie away from the array's Bragg planes, on HSE06's surface for the nearest of 0.5, 1, 2 or 3 carriers in the cell. An ordered array also slows an orbital just by mixing in the host's states that it folds nearby, as a random alloy wouldn't. So the slope is divided by that which the same mixture of up to 14 of the nearest would have in the rigid bands. The Fermi level and the edges keep the array's repulsion between those states, except among nearly level ones, whose mean is taken. The optical mass is ne²/ε₀ωp², with ωp unscreened, so a measured plasma edge lies lower by about √ε∞. It has no enhancement by phonons. None of these functionals has the carriers' dynamical screening, which narrows a real doped crystal's gap, and only the hybrid has part of their exchange. The absorption edge is the lowest vertical transition that the carriers don't block, whether or not it's allowed, with no excitons or band tails. The band that holds no carriers is taken to shift as its edge does. Levels are from the doped cell's valence edge, and their ranges are over the k-points that were run. The dopant's own are the states with over a quarter of their weight on it, within the energies that were looked at.", "known_error": "The masses missed our check against measured plasma energies: for 10 pairs of host and dopant, HSE06's median error was 32%, and the meta-GGAs' 19 to 34%. In HSE06, Mo in In₂O₃ got no mass, and counts as a miss. P in Ge was within 1%, Sn in In₂O₃ about 10% too light, C in GaAs 45% too heavy, and Nb in SrTiO₃ 65% too light. Two labs' masses for Al in ZnO themselves differ by a factor of 1.8. The rise of the absorption edge, or of the Fermi level over the valence edge, missed our check: for 10 donors in oxides and GaN, HSE06's was always above the measured one, by a median of 0.24 eV, or 82%, and the meta-GGAs' by 0.23 to 0.29 eV. It had the right order in 39 of the 41 pairs of one lab's samples that differ by over 0.05 eV. The gap's narrowing by carriers missed our check: for Si in β-Ga₂O₃ and Zn in GaAs, HSE06 gave only about 12% of that inferred from measurements, and the meta-GGAs about 5%. In our tests on F in ZnO and Al in Si, a cutoff of 620 eV with finer grids moved the meta-GGAs' change of gap, Fermi level and mass by at most 1%. For Al in 54 atoms of Si, a finer k-mesh moved HSE06's by 3%, 1% and under 1%. The array's shape matters. For 147 dopants in two shapes of cell, scaled to one concentration, r²SCAN's change of gap differed by a median of 0.012 eV (28% of it), and for one in ten by over 0.04 eV, or more than its own size. Between two shapes of cell, for 120 donors and acceptors in r²SCAN, the dopant's effect on the Fermi level differed by a median of 0.006 eV (2% of its depth), and for one in ten by over 0.04 eV (9%). Its effect on the mass differed by under 4% of the mass for nine in ten. ", "HSE06, a screened hybrid": {"k_mesh": "2×2×2, shifted off Γ", "spin": "It was run without spin.", "outcome": "Each dopant gives 1 free electron to the host's conduction band, or 1.9×10²¹ cm⁻³.", "undoped_gap_eV": 2.587, "gap_change_eV": -0.142, "conduction_edge": {"shift_eV": -0.19, "weight_kept_percent": 96, "on_the_dopant_percent": 1.9}, "valence_edge": {"shift_eV": -0.048, "weight_kept_percent": 91, "on_the_dopant_percent": 3.9, "split_between": [{"shift_eV": -0.244, "weight_percent": 8}, {"shift_eV": -0.04, "weight_percent": 69}, {"shift_eV": 0.103, "weight_percent": 10}]}, "free_electrons": {"with_the_dopant": {"fermi_level_above_the_conduction_edge_eV": 1.76, "fermi_level_above_the_valence_edge_eV": 4.205, "absorption_edge's_rise_eV": 1.639, "optical_mass_in_electron_masses": 0.431, "unscreened_plasma_energy_eV": 2.47}, "undoped_in_a_uniform_background": {"gap_change_eV": -0.203, "fermi_level_above_the_conduction_edge_eV": 1.774, "absorption_edge's_rise_eV": 1.592, "optical_mass_in_electron_masses": 0.427, "unscreened_plasma_energy_eV": 2.48}, "undoped_with_rigid_bands": {"fermi_level_above_the_conduction_edge_eV": 1.708, "absorption_edge's_rise_eV": 1.73, "optical_mass_in_electron_masses": 0.44, "unscreened_plasma_energy_eV": 2.45, "states_at_the_fermi_level_per_eV_cm3": 2.3e+21}}, "band_at_the_fermi_surface": {"slope_over_the_undoped_band's": 1.02, "with_only_the_seven_nearest_put_down_to_the_array": 1.02, "with_the_array's_own_slowing": 1.01, "weight_kept_percent": 94, "on_the_dopant_percent": 2.3, "mostly_in_its_shell": "p", "on_the_replaced_atom_when_undoped_percent": 2.0}, "impurity_bands_in_the_gap": [{"mean_eV": 0.14, "range_eV": [0.11, 0.18], "filled_percent": 100, "on_the_dopant_percent": 16, "on_its_neighbours_percent": 3, "can_hold_electrons": 2}], "energies_looked_at_eV": [-0.9, 5.9]}, "r²SCAN, a meta-GGA": {"k_mesh": "5×5×5, through Γ", "spin": "It was run without spin.", "outcome": "Each dopant gives 1 free electron to the host's conduction band, or 1.9×10²¹ cm⁻³.", "undoped_gap_eV": 1.647, "gap_change_eV": 0.03, "conduction_edge": {"shift_eV": -0.02, "weight_kept_percent": 95, "on_the_dopant_percent": 1.7}, "valence_edge": {"shift_eV": -0.05, "weight_kept_percent": 92, "on_the_dopant_percent": 2.1, "split_between": [{"shift_eV": -0.078, "weight_percent": 9}, {"shift_eV": -0.03, "weight_percent": 62}, {"shift_eV": 0.07, "weight_percent": 9}]}, "free_electrons": {"with_the_dopant": {"fermi_level_above_the_conduction_edge_eV": 1.68, "fermi_level_above_the_valence_edge_eV": 3.357, "absorption_edge's_rise_eV": 1.732, "optical_mass_in_electron_masses": 0.467, "unscreened_plasma_energy_eV": 2.37}, "undoped_in_a_uniform_background": {"gap_change_eV": -0.041, "fermi_level_above_the_conduction_edge_eV": 1.702, "absorption_edge's_rise_eV": 1.682, "optical_mass_in_electron_masses": 0.462, "unscreened_plasma_energy_eV": 2.39}, "undoped_with_rigid_bands": {"fermi_level_above_the_conduction_edge_eV": 1.691, "absorption_edge's_rise_eV": 1.713, "optical_mass_in_electron_masses": 0.462, "unscreened_plasma_energy_eV": 2.39, "states_at_the_fermi_level_per_eV_cm3": 2.4e+21}, "rigid_bands'_change_with_spin_orbit_coupling": {"fermi_level's_depth_eV": -0.002, "optical_mass_percent": 0}}, "band_at_the_fermi_surface": {"slope_over_the_undoped_band's": 0.99, "with_only_the_seven_nearest_put_down_to_the_array": 0.99, "with_the_array's_own_slowing": 0.98, "weight_kept_percent": 93, "on_the_dopant_percent": 2.1, "mostly_in_its_shell": "p", "on_the_replaced_atom_when_undoped_percent": 1.9}, "impurity_bands_in_the_gap": [{"mean_eV": 0.11, "range_eV": [0.04, 0.15], "filled_percent": 100, "on_the_dopant_percent": 12, "on_its_neighbours_percent": 2, "can_hold_electrons": 2}], "energies_looked_at_eV": [-1.0, 5.2]}, "TASK, a meta-GGA made for band gaps": {"k_mesh": "5×5×5, through Γ", "spin": "It was run without spin.", "outcome": "Each dopant gives 1 free electron to the host's conduction band, or 1.9×10²¹ cm⁻³.", "undoped_gap_eV": 2.665, "gap_change_eV": -0.057, "conduction_edge": {"shift_eV": -0.107, "weight_kept_percent": 95, "on_the_dopant_percent": 1.8}, "valence_edge": {"shift_eV": -0.049, "weight_kept_percent": 92, "on_the_dopant_percent": 2.0, "split_between": [{"shift_eV": -0.08, "weight_percent": 9}, {"shift_eV": -0.027, "weight_percent": 62}, {"shift_eV": 0.083, "weight_percent": 8}]}, "free_electrons": {"with_the_dopant": {"fermi_level_above_the_conduction_edge_eV": 1.594, "fermi_level_above_the_valence_edge_eV": 4.202, "absorption_edge's_rise_eV": 1.562, "optical_mass_in_electron_masses": 0.464, "unscreened_plasma_energy_eV": 2.38}, "undoped_in_a_uniform_background": {"gap_change_eV": -0.098, "fermi_level_above_the_conduction_edge_eV": 1.611, "absorption_edge's_rise_eV": 1.538, "optical_mass_in_electron_masses": 0.458, "unscreened_plasma_energy_eV": 2.4}, "undoped_with_rigid_bands": {"fermi_level_above_the_conduction_edge_eV": 1.593, "absorption_edge's_rise_eV": 1.618, "optical_mass_in_electron_masses": 0.46, "unscreened_plasma_energy_eV": 2.39, "states_at_the_fermi_level_per_eV_cm3": 2.4e+21}}, "band_at_the_fermi_surface": {"slope_over_the_undoped_band's": 0.99, "with_only_the_seven_nearest_put_down_to_the_array": 0.99, "with_the_array's_own_slowing": 0.98, "weight_kept_percent": 93, "on_the_dopant_percent": 2.2, "mostly_in_its_shell": "p", "on_the_replaced_atom_when_undoped_percent": 1.9}, "impurity_bands_in_the_gap": [{"mean_eV": 0.12, "range_eV": [0.06, 0.17], "filled_percent": 100, "on_the_dopant_percent": 12, "on_its_neighbours_percent": 2, "can_hold_electrons": 2}], "energies_looked_at_eV": [-1.0, 6.1]}, "LAK, a meta-GGA made for gaps and bonding": {"k_mesh": "5×5×5, through Γ", "spin": "It was run without spin.", "outcome": "Each dopant gives 1 free electron to the host's conduction band, or 1.9×10²¹ cm⁻³.", "undoped_gap_eV": 1.915, "gap_change_eV": 0.067, "conduction_edge": {"shift_eV": 0.013, "weight_kept_percent": 95, "on_the_dopant_percent": 1.7}, "valence_edge": {"shift_eV": -0.054, "weight_kept_percent": 92, "on_the_dopant_percent": 1.8, "split_between": [{"shift_eV": -0.084, "weight_percent": 8}, {"shift_eV": -0.032, "weight_percent": 64}, {"shift_eV": 0.058, "weight_percent": 8}]}, "free_electrons": {"with_the_dopant": {"fermi_level_above_the_conduction_edge_eV": 1.635, "fermi_level_above_the_valence_edge_eV": 3.617, "absorption_edge's_rise_eV": 1.722, "optical_mass_in_electron_masses": 0.467, "unscreened_plasma_energy_eV": 2.38}, "undoped_in_a_uniform_background": {"gap_change_eV": -0.014, "fermi_level_above_the_conduction_edge_eV": 1.66, "absorption_edge's_rise_eV": 1.665, "optical_mass_in_electron_masses": 0.461, "unscreened_plasma_energy_eV": 2.39}, "undoped_with_rigid_bands": {"fermi_level_above_the_conduction_edge_eV": 1.654, "absorption_edge's_rise_eV": 1.674, "optical_mass_in_electron_masses": 0.462, "unscreened_plasma_energy_eV": 2.39, "states_at_the_fermi_level_per_eV_cm3": 2.4e+21}}, "band_at_the_fermi_surface": {"slope_over_the_undoped_band's": 0.99, "with_only_the_seven_nearest_put_down_to_the_array": 0.99, "with_the_array's_own_slowing": 0.98, "weight_kept_percent": 93, "on_the_dopant_percent": 2.1, "mostly_in_its_shell": "p", "on_the_replaced_atom_when_undoped_percent": 1.9}, "impurity_bands_in_the_gap": [{"mean_eV": 0.1, "range_eV": [0.03, 0.14], "filled_percent": 100, "on_the_dopant_percent": 11, "on_its_neighbours_percent": 2, "can_hold_electrons": 2}], "energies_looked_at_eV": [-1.0, 5.5]}, "agreement": "The methods agree on the number of free carriers. At the undoped lattice the gap narrows in HSE06 and TASK, and widens in r²SCAN and LAK. Against the rigid bands', the optical mass changes by no more than 8% in HSE06, r²SCAN, TASK and LAK."}, "run_times": ["PBEsol relaxation of a doped cell in VASP, 6 runs (80 atoms): 413 to 583 s each on 8 vCPUs (AMD EPYC).", "r²SCAN relaxation of a doped cell in VASP, 2 runs (80 atoms): 5,159 to 6,761 s each on 32 vCPUs (AMD EPYC).", "r²SCAN relaxation of a doped cell in VASP (40 atoms): 1,976 s on 16 vCPUs (AMD EPYC).", "r²SCAN bands of the doped cell in VASP (40 atoms): 1,715 s on 32 vCPUs (AMD EPYC).", "r²SCAN stress of the doped cell in VASP (40 atoms): 2,327 s on 32 vCPUs (AMD EPYC).", "r²SCAN stress of the undoped cell in VASP (40 atoms): 1,062 s on 16 vCPUs (AMD EPYC).", "r²SCAN bands of the undoped cell in VASP (40 atoms): 1,130 s on 16 vCPUs (AMD EPYC).", "r²SCAN bands of the undoped cell with carriers in a uniform background in VASP (40 atoms): 519 s on 16 vCPUs (AMD EPYC).", "TASK bands of the doped cell in VASP (40 atoms): 2,492 s on 32 vCPUs (Intel Xeon).", "TASK bands of the undoped cell in VASP (40 atoms): 788 s on 16 vCPUs (AMD EPYC).", "TASK bands of the undoped cell with carriers in a uniform background in VASP (40 atoms): 1,267 s on 16 vCPUs (Intel Xeon).", "LAK bands of the doped cell in VASP (40 atoms): 2,952 s on 32 vCPUs (AMD EPYC).", "LAK bands of the undoped cell in VASP (40 atoms): 787 s on 16 vCPUs (AMD EPYC).", "LAK bands of the undoped cell with carriers in a uniform background in VASP (40 atoms): 1,095 s on 16 vCPUs (AMD EPYC).", "HSE06 bands of the doped cell in VASP (40 atoms): 2,126 s on 32 vCPUs (AMD EPYC).", "HSE06 bands of the undoped cell in VASP (40 atoms): 1,181 s on 32 vCPUs (AMD EPYC).", "HSE06 bands of the undoped cell with carriers in a uniform background in VASP (40 atoms): 1,150 s on 32 vCPUs (AMD EPYC)."]}